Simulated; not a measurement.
{"formula": "Zr5Mn4Fe", "space_group": "P4/mmm", "property": "optical response and colour of a metal", "method": {"name": "r²SCAN", "program": "dft", "known_error": "In our tests on 21 metals, its reflectance near 633 nm missed the measured one by 4 percentage points in the median, but by 19 to 28 in copper, TiN and AuAl₂, and in an earlier test by 38 in VN."}, "notes": ["The spectrum is that of independent particles, without local fields or spin–orbit coupling. The free electrons' damping isn't calculated, but taken as 0.1 eV. The transitions between bands are smeared by 0.1 eV, and their lifetimes, which would smooth peaks and dips, are left out.", "A reflectance is a flat surface's at normal incidence, and the colour is that of its mirror reflection in daylight. They and ε are means over polarisations. The film is free-standing and has that mean ε, and the sunlight is AM1.5G. The sphere is far smaller than the wavelength, and a value for a range is a mean over photon energy. The dip is the lowest clear local minimum from 390 to 750 nm, and its place is only rough.", "These are the figures of the magnetic order that is given, and can change much with that order. The plasma energy and colour can be far off if the moments are false.", "The lowest plasmon is taken as the first energy at which ε₁ rises through zero with an ε₂ under 2, or under 5 if that zero is sharp. The strongest peak of energy loss can lie far higher. Over 8 eV ε₁ often grazes zero, so the plasmon can be many eV wide, and another zero could have counted. Its energy hasn't been tested against measurement.", "The remaining notes are on the crystal's structure and ground state.", "r²SCAN puts the magnetic metals Cr, Fe and Co too low in energy beside many of their compounds, so one that has been made can seem unstable, most of all where that element is among its competing phases.", "r²SCAN can give a metal moments that are too large, or that the real one lacks, and can choose the wrong order.", "r²SCAN's large moments on Mn made several metals' volumes over 5% too large in our tests."], "caution": "The crystal's structure or ground state is in some doubt; see the notes after the results.", "values": {"unscreened_plasma_energy_of_free_electrons_eV": 4.76, "least_unscreened_plasma_energy_over_polarisations_eV": 3.7, "polarisation_of_plasmon_and_onset": "across c", "lowest_plasmon_eV": 16.01, "interband_onset_eV": null, "reflectance_percent": {"450 nm": 43, "550 nm": 44, "633 nm": 48, "650 nm": 49}, "permittivity_at_633_nm": {"ε1": -1.2, "ε2": 12}, "dip_in_reflectance": {"wavelength_nm": 490, "reflectance_percent": 43}, "interband_ε2": {"0.5 eV": 63, "0.75 eV": 43, "1 eV": 26, "1.25 eV": 17, "1.5 eV": 16, "2 eV": 12, "3 eV": 13, "5 eV": 8.9}, "plasmonic_quality_−ε1/ε2_at_633_nm": 0.1, "colour_CIELAB": {"L*": 73, "a*": 2, "b*": 2, "C*": 3}, "sunlight_absorbed_by_an_opaque_piece_percent": 41, "daylight_through_a_10_nm_film_percent": 35, "width_of_hyperbolic_range_eV": 0.0, "absorption_of_a_small_sphere_in_water_um2_per_um3": {"400 to 700 nm": 18, "700 to 1350 nm": 6.9}, "mean_interband_ε2_from_800_to_2500_nm": 30}, "structure": {"cell": {"a": 3.216, "c": 17.958}, "sites": [["Zr", "1a", 0, 0, 0], ["Zr", "2g", 0, 0, 0.2067], ["Zr", "2g", 0, 0, 0.4122], ["Mn", "2h", 0.5, 0.5, 0.1031], ["Mn", "2h", 0.5, 0.5, 0.3101], ["Fe", "1d", 0.5, 0.5, 0.5]], "relaxed_in": "r²SCAN", "starting_structure": "a guess, made by putting other elements into a known structure and scaling its cell"}, "ground_state": {"method": "r²SCAN", "program": "dft", "energy_above_hull_meV_per_atom": 124, "magnetic_order": "ferrimagnetic", "kind_of_order_is_decided_in_this_method": false}, "notes_on_the_results": {"notes": ["The free electrons' plasma energy is 4.76 eV (5.2 across c and 3.7 along c). The plasmon is given for light polarised across c, where the crystal conducts best. That polarisation's ε₁ first rises through zero at 2.11 eV, but with an ε₂ of 11 that is too damped to count as a plasmon. The lowest zero that is sharp, or has little loss, is the plasmon at 16.01 eV.", "For light polarised across c, the ε₂ of the transitions between bands is already over 1 at 0.3 eV, the lowest energy that is looked at, so no onset is given. A clear window, in which it stays under 1 just above the plasmon, is looked for only where the plasmon lies under 5 eV.", "At 633 nm, by axis, ε is −1.9 + 11i across c and 0.22 + 13i along c.", "The absorption of a small sphere of it in water has no strong, clear peak between 0.5 and 5 eV, but rises to 60 μm² per μm³ by 5 eV. The sphere's plasmon needs ε₁ near −3.5 and a small ε₂.", "From 4.06 eV to 4.26 eV, ε₁ is negative for one polarisation and positive for another, and that is the widest of several such stretches. But to count as hyperbolic it has to be larger in size than ε₂ in both, and no such range is 0.05 eV wide. Within that stretch it comes nearest at 4.15 eV, where ε is −0.56 + 13i across c and 0.57 + 13i along c.", "The remaining notes are on the crystal's structure and ground state.", "The magnetic order is undecided, since the lowest states are too close to rank with confidence."]}, "run_times": {"this_property": ["r²SCAN single point with independent-particle optics (10 atoms, 484 k-points, 242-point k-mesh for the optics, 183 bands, k·p interpolation between the k-points, spin-polarised): 84 s on 16 vCPUs (AMD EPYC)."]}}